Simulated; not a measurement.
{"material": "amorphous Zr₇₂Zn₂₈ oxide", "family": "optical oxide films and glasses", "design": {"base": "Zr", "second": "Zn", "second_percent": 28, "third": null, "third_percent": 0, "fourth": null, "fourth_percent": 0}, "nominal_atomic_percent": {"O": 63.24, "Zn": 10.29, "Zr": 26.47}, "method": "One cell of this glass, which learned potentials quenched from the melt and DFT then relaxed. One cell's values scatter about the glass's. Springs kept the hot anions from pairing. So fast a quench leaves more disorder than a real glass has, and the composition may really crystallise or unmix. VASP then calculated the cells in r²SCAN+rVV10 at one k-point, without spin. A cell counts as relaxed if no force is over 0.15 eV/Å. A learned potential proposes how the ions follow a strain or a field, and directions in which it slides are pinned. That can leave one cell's modulus a fifth too high. The moduli are Voigt's averages, an upper bound. Neighbours are counted within 1.32 times the cation's usual distance to its three nearest anions, and their means are over the cations. The mean bond length averages each kind of bond's median. The formation energy is from the elements' crystals and molecules, whose runs had their own cutoff and k-meshes, with no correction. The electrons' responses are plain r²SCAN's. The spectrum is of independent electrons on a finer mesh, with the empty bands raised by HSE06's shift. Tauc's line is fitted where α is 30,000 to 200,000 per cm, and no gap is given where it ends well below the cells' lowest transitions. The index is at 633 nm, from ε∞ in a finite field, with that spectrum's dispersion.", "check_against_measurements": {"summary": "Against measurements on dense films and bulk glasses of oxides and oxynitrides, this method's mean error, and its root-mean-square error in a change, were: density 1% low and 5% (45 cases); Young's modulus 18% low and 21% (29 cases); index 1% high and 3% (34 cases); dielectric constant κ 3% low and 37% (76 cases); Tauc gap 13% low and 23% (31 cases, and 1 with no value). Over amorphous materials of all sorts, they were 1% high and 2% for 50 bond lengths, and 1% high and 13% for 53 coordination numbers. No formation energy or thermal conductivity was compared.", "properties": {"density": {"bar": "met", "least_change_taken_as_resolved": "12%"}, "Young's modulus": {"bar": "missed, with an error in a change of 21% (23% among films), against a bar of 11% and 64% for predicting no change", "least_change_taken_as_resolved": "26%"}, "refractive index": {"bar": "missed, with an error in a change of 4.1% among films, against a bar of 3.5% and 19% for predicting no change", "least_change_taken_as_resolved": "7%"}, "dielectric constant κ": {"bar": "missed, with an error in a change of 37% (45% among films), against a bar of 15% and 90% for predicting no change", "least_change_taken_as_resolved": "57%"}, "Tauc gap": {"bar": "missed, with an error in a change of 23%, against a bar of 9% and 39% for predicting no change", "least_change_taken_as_resolved": "26%"}, "mean bond length": {"bar": "missed, with an error in a change of 2.7% among films, against a bar of 2% and 22% for predicting no change", "least_change_taken_as_resolved": "4%"}, "mean coordination number": {"bar": "missed, with an error in a change of 13% (15% among films), against a bar of 10% and 69% for predicting no change", "least_change_taken_as_resolved": "17%"}}}, "known_limit": "In the comparison with measurements, five of nine films with much La or Zr had a calculated κ of 1.6 to 1.8 times the measured one, though two of LaLuO₃ had a third too little. So a rise in κ that comes from adding either may not be real.", "atoms_in_the_cell": {"O": 62, "Zn": 10, "Zr": 26}, "density_g_per_cm3": 5.505, "youngs_modulus_gpa": 130.708, "mean_coordination": 5.75, "mean_bond_length_angstrom": 2.087, "formation_energy_ev_per_atom": -3.215, "static_dielectric_constant": 22.861, "refractive_index": 2.149, "tauc_gap_ev": 5.091, "bulk_modulus_gpa": 126.073, "shear_modulus_gpa": 49.242, "electronic_dielectric_constant": 4.461, "hse06_gap_between_levels_at_gamma_ev": 4.993, "failures": [], "structure_from_the_learned_potential": {"cubic_cell_side_angstrom": 10.682, "positions_angstrom": {"O": [[8.88, 7.232, 7.732], [8.464, 8.711, 10.541], [9.89, 2.913, 9.674], [7.406, 9.176, 4.634], [7.924, 2.04, 0.846], [6.516, 7.694, 1.646], [0.795, 5.372, 7.595], [4.635, 2.245, 7.298], [10.498, 1.637, 6.529], [9.054, 3.507, 7.326], [9.55, 0.293, 9.779], [0.657, 8.606, 8.348], [6.662, 6.828, 6.408], [3.962, 8.022, 1.099], [10.104, 8.878, 2.439], [1.916, 4.917, 4.934], [6.415, 9.23, 7.855], [5.789, 10.021, 10.532], [0.283, 1.124, 1.498], [9.002, 5.487, 9.762], [2.912, 3.303, 2.391], [2.226, 8.911, 3.57], [1.488, 0.911, 8.791], [4.934, 10.11, 3.721], [2.107, 7.169, 6.171], [0.127, 6.55, 3.546], [7.775, 6.653, 3.937], [1.775, 3.324, 10.054], [5.604, 4.926, 2.87], [5.455, 1.417, 1.783], [3.156, 0.007, 1.462], [2.051, 3.252, 6.921], [3.486, 1.658, 4.555], [6.555, 1.009, 6.049], [8.901, 0.748, 4.097], [6.91, 4.554, 0.388], [4.569, 2.781, 10.082], [1.494, 10.04, 6.208], [1.016, 8.682, 0.506], [4.26, 6.971, 4.07], [8.868, 10.412, 7.052], [2.175, 6.227, 2.159], [6.483, 4.163, 7.857], [8.321, 3.84, 2.559], [10.341, 3.449, 4.262], [1.008, 0.454, 3.931], [7.202, 1.16, 8.897], [4.056, 5.31, 0.375], [3.885, 0.462, 8.971], [7.278, 10.127, 2.134], [3.399, 8.295, 8.859], [3.985, 10.132, 6.62], [0.029, 4.598, 1.404], [7.319, 4.501, 5.367], [6.303, 2.462, 3.999], [4.543, 4.561, 5.588], [6.097, 6.625, 9.469], [8.916, 6.521, 1.662], [9.876, 8.531, 5.58], [3.67, 4.662, 8.437], [9.695, 5.555, 5.817], [1.26, 6.137, 10.435]], "Zn": [[0.545, 1.608, 10.361], [10.243, 9.126, 9.809], [4.472, 0.967, 0.087], [10.224, 1.896, 3.128], [2.621, 7.56, 10.439], [4.798, 6.397, 1.824], [0.298, 4.759, 9.361], [3.662, 1.553, 2.587], [5.262, 8.334, 9.152], [3.01, 3.5, 4.338]], "Zr": [[7.714, 0.19, 0.085], [5.351, 4.584, 9.59], [5.94, 3.075, 5.991], [2.389, 9.869, 8.039], [8.2, 8.337, 2.832], [8.021, 5.35, 7.192], [10.294, 10.591, 5.449], [2.782, 5.262, 6.797], [7.833, 8.61, 6.566], [3.036, 10.431, 4.848], [2.287, 4.504, 0.957], [0.119, 3.672, 6.191], [6.843, 0.464, 4.017], [3.011, 2.454, 8.589], [0.258, 6.882, 1.476], [9.119, 1.512, 8.126], [5.573, 0.4, 7.754], [2.238, 6.917, 4.055], [8.97, 3.9, 0.521], [5.094, 9.453, 1.761], [0.138, 7.321, 6.893], [5.931, 6.008, 4.646], [9.287, 5.219, 3.76], [6.417, 3.251, 2.087], [1.168, 10.079, 2.094], [7.698, 6.86, 10.641]]}}, "structure_relaxed_by_dft": {"cubic_cell_side_angstrom": 10.662, "positions_angstrom": {"O": [[8.869, 7.255, 7.742], [8.443, 8.694, 10.562], [9.87, 2.907, 9.65], [7.385, 9.181, 4.613], [7.889, 2.057, 0.834], [6.498, 7.668, 1.648], [0.807, 5.369, 7.589], [4.645, 2.253, 7.289], [10.473, 1.639, 6.503], [9.022, 3.493, 7.307], [9.524, 0.301, 9.771], [0.651, 8.592, 8.326], [6.656, 6.813, 6.408], [3.937, 8.008, 1.083], [10.103, 8.853, 2.42], [1.921, 4.911, 4.93], [6.397, 9.214, 7.833], [5.775, 9.98, 10.523], [0.308, 1.126, 1.496], [8.915, 5.445, 9.673], [2.972, 3.322, 2.407], [2.209, 8.887, 3.545], [1.472, 0.907, 8.744], [4.923, 10.076, 3.73], [2.11, 7.171, 6.159], [0.111, 6.523, 3.543], [7.754, 6.666, 3.929], [1.783, 3.308, 10.029], [5.603, 4.924, 2.871], [5.475, 1.356, 1.829], [3.166, 0.008, 1.457], [2.052, 3.247, 6.909], [3.474, 1.647, 4.553], [6.578, 1.028, 6.038], [8.886, 0.748, 4.069], [6.875, 4.567, 0.402], [4.568, 2.774, 10.105], [1.482, 10.008, 6.186], [1.028, 8.66, 0.487], [4.24, 6.951, 4.025], [8.859, 10.383, 7.036], [2.16, 6.205, 2.146], [6.475, 4.174, 7.865], [8.295, 3.84, 2.548], [10.307, 3.456, 4.263], [1.006, 0.454, 3.915], [7.176, 1.143, 8.885], [4.015, 5.328, 0.362], [3.879, 0.455, 8.958], [7.272, 10.1, 2.124], [3.397, 8.261, 8.822], [3.977, 10.102, 6.602], [0.043, 4.547, 1.366], [7.34, 4.519, 5.357], [6.284, 2.482, 4.002], [4.553, 4.55, 5.58], [6.079, 6.618, 9.435], [8.906, 6.469, 1.637], [9.844, 8.508, 5.545], [3.666, 4.648, 8.425], [9.681, 5.566, 5.839], [1.234, 6.118, 10.408]], "Zn": [[0.544, 1.604, 10.332], [10.22, 9.113, 9.794], [4.47, 0.954, 0.094], [10.241, 1.903, 3.128], [2.618, 7.505, 10.388], [4.758, 6.382, 1.845], [0.286, 4.737, 9.337], [3.664, 1.545, 2.595], [5.255, 8.344, 9.159], [3.08, 3.516, 4.356]], "Zr": [[7.695, 0.194, 0.088], [5.33, 4.587, 9.587], [5.987, 3.082, 6.004], [2.379, 9.832, 8.019], [8.196, 8.334, 2.824], [8.024, 5.359, 7.245], [10.271, 10.571, 5.426], [2.777, 5.263, 6.796], [7.811, 8.593, 6.542], [3.029, 10.398, 4.831], [2.269, 4.471, 0.966], [0.123, 3.669, 6.185], [6.819, 0.481, 3.982], [3.006, 2.443, 8.571], [0.26, 6.868, 1.471], [9.091, 1.509, 8.096], [5.552, 0.397, 7.712], [2.209, 6.897, 4.05], [8.937, 3.903, 0.506], [5.078, 9.413, 1.77], [0.131, 7.308, 6.869], [5.917, 6.009, 4.643], [9.229, 5.207, 3.782], [6.394, 3.242, 2.081], [1.179, 10.049, 2.068], [7.66, 6.848, 10.63]]}}, "run_times": ["melt and quench on the learned potential PET-MAD-S 1.6 (with VASP's single points, to correct its pressure), 6 runs (98 to 100 atoms): 3,828 to 11,775 s each on 4 vCPUs (AMD EPYC, Intel Xeon).", "r²SCAN+rVV10 relaxation in VASP, 6 runs (98 to 100 atoms): 528 to 1,816 s each on 16 vCPUs (AMD EPYC, Intel Xeon).", "r²SCAN response to a field in VASP, 4 runs (98 atoms): 1,162 to 2,979 s each on 16 vCPUs (AMD EPYC, Intel Xeon).", "r²SCAN+rVV10 force constants in VASP, 4 runs (98 atoms): 1,215 to 1,855 s each on 16 vCPUs (AMD EPYC, Intel Xeon).", "r²SCAN+rVV10 elastic constants in VASP, 6 runs (98 to 100 atoms): 1,251 to 3,503 s each on 16 vCPUs (AMD EPYC, Intel Xeon).", "HSE06 levels in VASP, 4 runs (98 atoms): 189 to 397 s each on 16 vCPUs (AMD EPYC, Intel Xeon).", "r²SCAN optical spectrum in VASP, 4 runs (98 atoms): 671 to 1,177 s each on 16 vCPUs (AMD EPYC, Intel Xeon)."]}